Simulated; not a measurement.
{"formula": "Cd2BeO3", "space_group": "Cmc2_1", "property": "point defect", "of": {"defect": "interstitial Cd"}, "method": {"name": "r²SCAN supercell at one k-point, searched from several starting structures in PBEsol, relaxed in VASP, given its energies by single points in our DFT code, corrected for its size, and set against HSE06's band edges", "program": "VASP 6.6.1 for the supercells' structures, with our DFT code for their energies, our DFT code for the band edges and the permittivity, and pydefect 0.10.1 for the correction", "known_error": "This sort of defect wasn't checked systematically, but donors' levels deeper than 0.1 eV were 0.4 eV from measured ones on average, and anion vacancies' 0.6 eV; formation energies were 0.5 eV off for Schottky and Frenkel pairs, nearly all in halides, and a like calculation of neutral oxygen vacancies was 0.8 eV off. All those tests but the oxygen vacancies' had VASP's energies for the supercells, and not our DFT code's. The cells weren't relaxed again in our DFT code, which would usually change the energies only slightly."}, "notes": ["Charges from +2 to 0 were calculated, in a supercell of 72 atoms whose images lie 9.9 Å apart. There, at one mean-value k-point, away from Γ, VASP relaxed six defect structures with PBEsol, and then, with r²SCAN, the best at each charge that the defect held. A relaxation stops, often at its first step in the second functional, once it is predicted to gain under 4 meV more in the first or 8 meV in the second, and that gain is counted. One that runs out of steps may have up to 50 meV left. The size correction (after Kumagai and Oba) uses a static permittivity of 9.6 to 14.1 by axis.", "Only its likeliest places were calculated, so a lower one may have been missed. Only the nearest neighbours are listed, so longer bonds may be left out.", "The remaining notes are on the crystal's structure and ground state.", "The gap of an oxide of Zn, Cd, In or tetravalent Sn in r²SCAN is often half the real one."], "caution": "Some of these results are doubtful; see the notes after them.", "values": {"host_band_gap_eV": 2.15, "stable_charges": [2, 1, 0], "further_charges_may_be_stable": true, "transition_levels": [{"charges": "+2/+1", "above_valence_band_eV": 2.03, "below_conduction_band_eV": 0.12, "kind": "shallow donor"}, {"charges": "+1/0", "above_valence_band_eV": 2.12, "below_conduction_band_eV": 0.03, "kind": "shallow donor"}], "formation_energy_with_fermi_level_at_valence_band_top_eV": {"+2": -0.98, "+1": 1.05, "0": 3.17}, "formation_energy_with_fermi_level_in_mid_gap_eV": 1.17, "growth_for_these_energies": {"favours_the_defect": "most", "chemical_potentials_from_elements_at_0_K_eV": {"Cd": 0.0}, "in_equilibrium_with": ["the phases into which the crystal would decompose, in its place", "elemental Cd"]}, "opposite_growth": {"chemical_potentials_from_elements_at_0_K_eV": {"Cd": -1.41}, "in_equilibrium_with": ["the phases into which the crystal would decompose, in its place", "O₂ gas at 1000 K and 1 bar", "solid CdO from the Materials Project"], "adds_to_formation_energy_eV": 1.41}}, "structure": {"cell": {"a": 10.066, "b": 5.78, "c": 4.972}, "sites": [["Cd", "8b", 0.1554, 0.186, 0], ["Be", "4a", 0, 0.3484, 0.4795], ["O", "4a", 0, 0.4127, 0.1562], ["O", "8b", 0.1367, 0.1936, 0.5453]], "relaxed_in": "r²SCAN", "starting_structure": "a calculated one from the Alexandria database"}, "ground_state": {"method": "r²SCAN", "program": "our DFT code", "energy_above_hull_meV_per_atom": 82, "magnetic_order": "none"}, "notes_on_the_results": {"notes": ["Aligned by the mean electrostatic potential, HSE06's valence-band top lies 0.73 eV below r²SCAN's, and its conduction-band bottom 0.23 eV above r²SCAN's, whose gap is 1.19 eV with the supercell's settings. Unless it is said below, a deep level stays put while those edges move, so its depth changes by that edge's shift.", "The formation energies and levels are from single points in our DFT code with r²SCAN, at the same k-point, on the structures that VASP relaxed: the perfect cell's and the defect's at a charge of +2. The elements' energies are our DFT code's too, as the chemical potentials are. The structures, the spins, the orbitals that decide which states count and the band masses are VASP's. So are r²SCAN's own gap and band edges above.", "The level (+2/+1) is shallow: no deeper state of its electron was found by a search that began in PBEsol, and a hydrogen-like model with a calculated band mass of 0.26 free-electron masses binds it by roughly 0.12 eV. The level (+1/0) is shallow: no deeper state of its electron was found by a search that began in PBEsol, and a hydrogen-like model with a calculated band mass of 0.26 free-electron masses binds it by roughly 0.03 eV.", "At a charge of +2, it has 5 O at 2.15 to 2.42 Å and 2 Be at 2.44 to 2.57 Å.", "These energies put the crystal 82 meV per atom above its competing phases of other formulas, so it is taken as level with them, which narrows the chemical potentials' range or fixes them.", "No run was made at a negative charge, since the search stops where PBEsol shows no level of the defect's own for more electrons, so such a state isn't ruled out.", "O₂ is taken as no richer than at 1000 K and 1 bar, and all else is at 0 K. With the Fermi level less than 0.49 eV above the valence-band top its energy is below zero, so it would form until it had pushed the Fermi level back. No growth is in equilibrium with so unstable a crystal. Its own atoms' chemical potentials are on average 0.08 eV higher than those that are used, and one element's may be many times that, which would shift the formation energies, but not the levels."]}, "run_times": {"this_property": ["Our DFT code, r²SCAN single point (12 atoms, 72 k-points): 12 s on 4 vCPUs (Intel Xeon Platinum 8259CL).", "Our DFT code, HSE06 single point with band energies (12 atoms, 150 k-points, bands at 3 k-points): 47 s on 16 vCPUs (AMD EPYC).", "Our DFT code, r²SCAN single point with band energies (12 atoms, 150 k-points, bands at 4 k-points): 7 s on 4 vCPUs (AMD EPYC 9R45).", "Our DFT code, r²SCAN DFPT Γ-point phonons, permittivity and Born charges with their ground state (12 atoms, 160 k-points, further k-points of its own for the field's response): 1.7 min on 16 vCPUs (AMD EPYC).", "pydefect, finite-size charge corrections, 5 runs: 2 to 3 s each on 4 vCPUs, summing to 11 s.", "Our DFT code, r²SCAN single point, 2 runs (1 k-point): 21 s (72 atoms) and 46 s (73 atoms, charged cell) on 4 vCPUs (Intel Xeon).", "Its runs, timed or not, include those on the perfect crystal, and any on an element, but not those behind its hull of competing phases."]}}